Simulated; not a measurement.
{"material": "amorphous Bi₄₆Al₄₀Te₁₄ oxide", "nominal_atomic_percent": {"Al": 15.56, "Bi": 17.9, "O": 61.09, "Te": 5.45}, "how_its_cells_were_made": "The learned potential PET-MAD-S 1.6 cooled 6 melts of about 101 atoms (starting temperature 3600 to 3900 K) at 80 to 86 K/ps, with its pressure corrected to DFT's, to 45% of their starting temperature, and then to 300 K in a few ps. VASP, in r²SCAN+rVV10 without spin, then relaxed each glass's atoms and volume at 0 K. Springs kept the hot anions from pairing. So fast a quench leaves more disorder than a real glass has, and the composition may really crystallise or unmix.", "cell": "Number 4 of 6. One cell's values scatter about the glass's.", "atoms_in_the_cell": {"Al": 15, "Bi": 19, "O": 63, "Te": 6}, "structure": {"method": "A learned potential's quench, last relaxed in r²SCAN+rVV10 by our DFT code.", "cubic_cell_side_angstrom": 11.596, "positions_angstrom": {"Al": [[2.19, 0.91, 0.74], [1.35, 9.43, 4.08], [10.94, 0.33, 4.72], [3.99, 10.6, 5.4], [8.95, 1.88, 3.77], [10.32, 7.66, 5.13], [7.32, 0.25, 1.75], [7.53, 8.9, 0.63], [0.88, 2.8, 6.21], [10.39, 8.38, 10.77], [9.49, 1.91, 7.1], [9.93, 7.56, 8.23], [9.29, 5.19, 3.12], [6.92, 3.45, 8.32], [1.74, 1.03, 3.75]], "Bi": [[11.37, 0.32, 10.12], [4.95, 6.71, 1.06], [3.47, 9.84, 1.56], [5.32, 2.12, 11.09], [6.02, 0.86, 6.93], [1.03, 9.18, 7.47], [9.83, 5.01, 6.66], [2.69, 4.31, 11.47], [7.99, 0.15, 9.92], [6.82, 6.88, 8.69], [2.77, 0.9, 8.71], [11.13, 2.84, 1.52], [4.94, 1.32, 3.32], [0.56, 6.84, 2.02], [1.96, 7.48, 10.42], [3.65, 4.26, 7.93], [10.54, 10.61, 1.61], [5.09, 9.87, 9.62], [8.65, 6.04, 11.59]], "O": [[11.05, 2.73, 7.21], [3.89, 1.26, 1.19], [9.02, 8.83, 5.24], [10.23, 2.32, 9.81], [8.49, 6.55, 7.44], [6.84, 4.92, 9.24], [9.42, 1.39, 5.4], [10.84, 7.09, 6.75], [10.42, 5.04, 8.86], [0.15, 7.67, 0.1], [1.82, 10.8, 0.67], [4.01, 0.19, 7.0], [2.32, 6.32, 0.76], [8.35, 10.45, 1.48], [1.08, 4.42, 2.53], [3.99, 8.39, 11.52], [5.44, 3.22, 7.33], [2.35, 2.77, 7.13], [10.63, 0.83, 0.48], [6.77, 7.2, 11.54], [5.85, 11.1, 2.43], [2.06, 8.69, 2.63], [9.28, 9.25, 7.99], [8.32, 3.23, 7.29], [6.79, 9.87, 10.89], [10.12, 0.68, 3.14], [2.13, 5.42, 9.76], [9.19, 7.32, 9.87], [0.91, 4.36, 5.35], [6.57, 10.91, 8.45], [10.16, 5.6, 1.68], [4.44, 0.29, 10.11], [6.82, 1.99, 9.36], [0.7, 11.04, 3.78], [0.63, 1.53, 5.05], [1.51, 1.52, 10.83], [4.83, 9.29, 6.61], [11.43, 8.15, 9.18], [9.5, 3.49, 3.43], [4.51, 9.36, 3.97], [3.67, 3.02, 9.62], [0.09, 8.25, 4.28], [7.56, 5.54, 2.75], [1.88, 10.44, 8.9], [10.71, 10.74, 6.04], [6.2, 7.44, 4.52], [0.0, 4.15, 11.33], [7.01, 1.01, 0.23], [6.42, 8.59, 2.02], [2.41, 9.64, 5.52], [2.79, 2.7, 4.04], [4.67, 5.08, 11.38], [5.61, 11.51, 5.04], [3.26, 0.14, 3.99], [2.73, 7.77, 7.73], [9.16, 0.41, 7.92], [1.28, 1.6, 2.1], [9.69, 6.15, 4.5], [4.92, 5.04, 3.58], [5.19, 6.53, 7.21], [7.48, 1.47, 2.99], [10.36, 10.12, 10.99], [9.14, 8.06, 0.62]], "Te": [[2.24, 4.48, 4.0], [11.53, 3.65, 9.48], [6.49, 5.59, 4.35], [8.91, 10.29, 6.5], [3.97, 7.68, 6.27], [6.36, 9.44, 3.71]]}}, "density": {"method": "The volume that VASP's r²SCAN+rVV10 gave after the learned potential's quench.", "known_error": "It was 4% from the measured density (root mean square) in 45 oxide glasses and dense films.", "g_per_cm3": 6.55}, "thermal_conductivity": {"method": "Calculated by the harmonic theory of Allen and Feldman, in r²SCAN+rVV10 without spin, by our plane-wave PAW DFT code. That relaxed the cell's atoms again at its volume, to 0.003 eV/Å, and found its force constants by perturbation theory, at 500 eV and Γ. They were interpolated to 4×4×4 wavevectors, with the long-ranged forces of the Born charges. A mode's diffusivity sums its couplings to the others by the heat flux, and we gave that sum's delta function a Gaussian's standard deviation of 1 meV, which is four spacings of the lower half of the modes. The modes have Bose–Einstein statistics, and the structure is frozen at every temperature. Anharmonicity, the long free paths of sound waves, any electrons' heat and a film's interfaces are left out.", "known_error": "It usually reads low, and it failed its check on films. For about 55 bulk oxide glasses at room temperature, it gave a median 0.8 of the measured value, and 0.65 to 1.1 for eight in ten. About a quarter of those were measured as diffusivities, which we multiplied by our own heat capacities. For 19 oxide and nitride films the median was 0.8 too, but that range was 0.5 to 1.6, and it predicted the changes between one laboratory's films no better than assuming none. In–Zn and In–Ga–Zn oxides read 0.45 to 0.75, and no oxide of Hf or Zr could be checked. Other temperatures are nearly unchecked, and the cold values can be much lower still, as Si₃N₄'s was at 100 K.", "cautions": ["Some of these results are doubtful; see the notes after them."], "at_300_k_w_per_m_k": 0.563, "along_x_y_and_z_at_300_k_w_per_m_k": [0.534, 0.584, 0.571], "by_temperature_w_per_m_k": {"100 K": 0.292, "150 K": 0.396, "200 K": 0.471, "250 K": 0.525, "300 K": 0.563, "400 K": 0.61, "500 K": 0.637, "600 K": 0.652}, "notes_on_the_results": {"cautions": ["In this cell, some interpolated modes away from Γ are imaginary, and are left out."]}}, "dielectric_response": {"method": "Perturbation theory in r²SCAN+rVV10 by our DFT code, on a shifted 2×2×2 mesh, with the ions' part from the harmonic modes at Γ. One soft mode can dominate that part in a cell.", "known_error": "These weren't themselves checked against measurements. In 356 oxide cells both constants were a median 2% above those of a method in VASP, whose static constant erred by about 25% against measured oxides. That one was 1.6 to 1.8 times too high for five of nine films with much La or Zr, and only 0.4 to 0.6 of the four highest measured constants, those of Nb₂O₅, SrTa₂O₆, LaLuO₃ and a bismuth borate.", "electronic_dielectric_constant": 4.29, "static_dielectric_constant": 19.6, "mean_born_charges_e": {"Al": 2.92, "Bi": 3.92, "O": -2.23, "Te": 3.67}}, "run_times": ["r²SCAN+rVV10 relaxation, perturbation theory with a field and Allen–Feldman sums in our DFT code (103 atoms): 698 s on 16 vCPUs (AMD EPYC)."]}